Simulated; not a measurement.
{"film": "amorphous SnO₂", "defect": "one added H", "series": "Added H atoms in amorphous SnO₂, from site to site", "method": "Plane-wave PAW DFT in our DFT code, at the one k-point (¼, ¼, ¼) and at the film's own fixed lattice. r²SCAN found the structures, with the middle of a smooth cutoff at 330 eV in the searches and then at 540 eV. HSE06, DD-PBE0 and HISS are single points at those structures, at 510 eV. DD-PBE0 has 1/ε∞ = 0.259 of exact exchange, by the film's calculated ε∞, and HISS is a double range-separated hybrid. An even number of electrons was relaxed without spin, and then tested for a lower magnetic state in r²SCAN, but in the hybrids only at saddles with a narrow gap. \"HSE06, relaxed\" is no single point, but has each structure converged again in HSE06. At each charge DFT relaxed starting structures about the site, and for a full shell that stayed there a learned potential proposed more. The lowest form at the site was taken, which needn't be the lowest in the cell. Where hops were searched, it then settled, step by step, into any lower minimum that it reaches with its electrons kept, either over less than 0.2 eV or, if that minimum is no hop away, by a way no higher than its lowest hop. Values are for the settled form unless they say otherwise. H was searched throughout one sphere, of radius 3.5 Å about an O, so its forms lie at different places. At +1 it's a hydroxyl. At −1 it was searched as H⁻ on metal, and separately as a hydroxyl beside two electrons that metals trap within 4.2 Å of the H, and a level takes the lower of those in each method unless it says otherwise. That second search mostly began by drawing two metals together as the O between them made way, or by making room for a lone pair on any Sn, Sb or Ge. It had no learned potential, hops or settling, so how fast its form arises is unknown, and charge 0 wasn't started from it. A formation energy has the Fermi level at the conduction edge, counts O from ½O₂ and H from ½H₂ at rest, and has Kumagai and Oba's correction for a charge's images. A level (q/q′) is the Fermi level at which those charges tie. Levels are counted from the same method's conduction edge in the perfect cell, with its atoms at rest, so a negative one is in the gap and a positive one in the band. That edge is at Γ, from a 2×2×2 mesh. Electrons that spread over more than a quarter of the atoms are the band's, and give no value. Atoms' shares and charges, lengths and harmonic wavenumbers are r²SCAN's. A free energy adds the ideal gas and three modes for each atom that comes or goes, and no other change in the film's vibrations or edges. To see whether the glass itself had relaxed, each full shell's form was undone, with any missing O put back in the best of up to 25 holes. A form one hop away wasn't, and may include such a gain. It's the end of one of the lowest few hops, and others may end lower. A metal counts as bonded to O and to H within 2.6 and 2.35 Å for Sn. A bond to O is broken or made if it passes that by 0.15 Å on both sides. Coordinates are in Å from the O, the vacant site, the H or the middle of two H.", "film's_making": "The film is modelled by 6 cubic and periodic cells of 156 atoms, with no surface and no hydrogen of their own. They're fully oxidised (Sn at +4), so no cation dopes them, and they have no carriers. A learned potential cooled each from a melt, at 30 K/ps from 1,900 to 700 K, at no pressure. r²SCAN relaxed the cells to zero pressure, though a cube keeps a shear stress, mostly of 1 to 2 GPa, and aged them: it put a vacancy (neutral, and +2) or a proton at each O, or a hydride beside each metal atom, relaxed, undid that and relaxed again, and kept forms that were over 0.04 eV lower with no O–O or metal–metal bond. A wider search can still find lower ones. A sputtered or ALD film isn't made so, and its structure may differ.", "known_errors": "A random sample of defects was repeated, across some tens of amorphous oxides of In or Sn with various other cations. At the same structures, 34 r²SCAN levels differed in VASP by 0.03 eV, and 70 formation energies by 0.05 (root mean squares; 2 and 4% of the gap). From each method's conduction edge, 136 levels lay on average 0.53 eV higher in r²SCAN than in the RPA with G₀W₀'s edge, and 0.38 higher in HSE06 (20 and 14% of G₀W₀'s gap). DD-PBE0's and HISS's differed from the RPA's by 2 and 4% of it (root mean squares), though their gaps are 19 and 23% wider. None of those was a one-electron level, or that of a hydroxyl's own search. At 16 sites in ten oxides with other cations than In, Ga and Zn, about 50% more starts were added to r²SCAN's search for a hydroxyl at −1. Fourteen kept their energy within 0.05 eV. One came out 0.09 eV higher, and one 0.74 lower, which lowers its level by about a third of r²SCAN's gap. The following tests are of the same methods in amorphous In–Ga–Zn oxides. At 34 sites r²SCAN's search was repeated with twice the effort and another seed. Of their 60 forms, 49 kept their energy within 0.05 eV. Seven came out lower, by up to 0.4 eV (about 30% of r²SCAN's gap), and four higher, by up to 0.75. Forms in five compositions were relaxed again in cells eight times as large, in r²SCAN at the lower cutoff and with no new search. Some bare vacancies then gave their electrons to the band, and fell by 0.4 to 1.5 eV (30% of r²SCAN's gap or more), so the small cell can hold forms that a film wouldn't. They were all three neutral ones whose filled level lay within 0.3 eV of the conduction edge, three of 13 from there to 0.7, and seven of nine at +1 within 0.6, but none of 13 deeper forms. With electrons kept at the defect, 39 levels moved by 0.05 eV (root mean square; 4% of that gap), and 81 formation energies by 0.06, but 20 others, in which more than five atoms move over 0.5 Å, by 0.18 (15%). Those tests were made before the hydroxyl was searched at −1. With about twice the starts its energy stayed within 0.05 eV at 17 of 24 sites, fell at six, by up to 0.3 eV (about 25% of r²SCAN's gap), and rose at one, by 0.4. A site then also starts from the whole cell's other minima, which lowered about one in eight, by a median of 0.3 eV and up to 1.2. Others may be missed by as much. In cells eight times as large, 20 forms with two electrons trapped beside one H were relaxed again too. Five of the nine whose filled level lay over r²SCAN's conduction edge or within 0.3 eV of it gave them to the band, but none of 11 deeper ones. With their electrons kept, their levels moved by 0.05 eV (root mean square; 3% of r²SCAN's gap). With the hydroxyl, 13 r²SCAN levels differed in VASP by 0.02 eV (2% of the gap), and 11 lay on average 0.57 eV over the RPA's, HSE06's 0.36 over, DD-PBE0's 0.04 under and HISS's 0.06 over (19, 12, 1 and 2% of G₀W₀'s gap). The correction for images puts its whole charge at the H, which by a model of two point charges lowers its level by about 0.02 eV.", "lab_check": "Nothing that this method gives for defects in this film has been checked against measurements. Against six measured amorphous oxides with Sn or Mg, HSE06's gaps were on average 31% too narrow, and HISS's and DD-PBE0's 12 and 15% off (root mean squares). What follows is of the same method in oxides of In, Ga and Zn alone. We found no measured thermodynamic level or formation energy of this defect in an amorphous film, so those and their trends with composition are unchecked. r²SCAN and HSE06 make H a shallow donor in crystalline ZnO, In₂O₃ and β-Ga₂O₃, as H or muonium is observed to be, while DD-PBE0 and HISS put its (+1/−1) level 0.3 eV under β-Ga₂O₃'s conduction edge. In dense amorphous InGaZnO₄ each method makes the lowest H⁺ stabler than the lowest H⁻ up to the conduction edge, in all eight cells, and in HSE06 no neutral atom was stable at any of 58 sites, as measured carriers and muons imply. A hydroxyl beside two trapped electrons, which was searched after that check, is stabler than the cell's lowest H⁺ at the edge in one of them in DD-PBE0 and HISS, and in none in r²SCAN or HSE06. With no bar set, H⁻'s filled level there (at the 50 or so sites where it stood out from the valence band) was on average 27% shallower in HSE06 than a measured state that grows with H but may be OH's, and 3 to 6% deeper in HISS and DD-PBE0. Five of hydrogen's harmonic wavenumbers in crystalline ZnO and In₂O₃ were 5.3% from measured ones in r²SCAN (root mean square, with the stretches' anharmonicity taken out), which just misses our bar of 5%. HSE06's gap of amorphous InGaZnO₄ is 21% under measured ones, and DD-PBE0's and HISS's are 8 to 9% over.", "cell": {"atoms": "Sn52 O104", "side_Å": 12.71, "film's_density_g/cm³": 6.41}, "site": "cell 3, site 63, an O that was chosen at random, apart from its cell's others", "cell's_gap_eV": {"r²SCAN": 1.1, "HSE06": 2.09, "DD-PBE0": 2.88, "HISS": 3.09, "HSE06, relaxed": 2.17}, "calculated_static_permittivity_in_the_correction": 13.4, "charges": [{"charge": "+1", "starting_structures": "53, of which 15 went to another place or bonding", "hydrogen_is": "a hydroxyl", "hydrogen": [{"nearest_O_Å": 0.988, "next_O_Å": 1.72, "between_those_O_Å": 2.63, "nearest_O's_metals": "Sn at 2.03 Å (5 O), Sn at 2.06 Å (6 O)", "Bader_charge_e": 0.64}], "from_the_chosen_site_Å": 4.25, "film's_change": {"furthest_move": "O by 0.16 Å"}, "atoms_within_3.5_Å_xyz": "H 0.00 0.00 0.00; O 0.46 -0.76 -0.44; O -1.40 0.76 0.65; O 0.50 -0.39 2.21; Sn 0.54 -2.21 1.02; O 0.00 1.40 -2.07; Sn 0.41 -0.67 -2.47; O -1.59 -1.86 1.09; Sn -1.58 2.09 -0.97; Sn -2.83 -0.76 0.02; O 1.10 2.69 0.70; Sn -1.18 0.67 2.70; O -2.66 0.33 -1.61; O 2.59 -1.91 1.22; Sn 2.49 -0.08 2.43", "H's_wavenumbers_cm⁻¹": [3264, 1251, 712], "formation_energy_eV": {"r²SCAN": -1.47, "HSE06": -1.36, "DD-PBE0": -1.03, "HISS": -1.01, "HSE06, relaxed": -1.33}, "of_which_the_images'_correction_in_r²SCAN_eV": 0.12, "to_add_for_a_free_energy_eV": {"for its H, against 0.05 bar of H₂": {"100 °C": 0.44, "250 °C": 0.56}}}, {"charge": "0", "searched_without": "any start from the hydroxyl beside trapped electrons, which with one electron may be a form too, and the lowest", "starting_structures": "2, of which 2 gave electrons to the conduction band", "no_form": "r²SCAN found none here, and the hybrids weren't tried."}, {"charge": "−1", "searched_as": "H⁻ on metal", "starting_structures": "44, of which 6 went to another place or bonding and 26 gave electrons to the conduction band", "hydrogen_is": "H on metal", "hydrogen": [{"nearest_O_Å": 2.264, "its_metals": "Sn at 1.75 Å (5 O), Sn at 1.93 Å (5 O)", "Bader_charge_e": -0.43}], "from_the_chosen_site_Å": 3.3, "film's_change": {"furthest_move": "O by 1.11 Å", "move_over_0.5_Å": "4 O and 1 Sn", "bonds_broken": "2 Sn–O", "bonds_made": "4 Sn–O"}, "atoms_within_3.5_Å_xyz": "H 0.00 0.00 0.00; Sn -0.07 -0.92 -1.49; Sn 1.10 0.89 1.31; O -2.25 0.20 -0.02; O 0.73 -2.33 -0.26; O 1.52 1.93 -0.31; O 0.17 -0.65 2.39; O -0.66 1.82 1.73; O 2.07 -0.71 -1.71; O -0.29 0.64 -2.73; O 2.76 -0.27 0.92; O -1.96 -1.77 -1.38; Sn 0.31 -2.57 1.68; Sn 0.78 2.36 -2.08; O -0.85 3.11 -0.86; O -1.74 -2.55 1.46; Sn -2.78 1.34 1.44", "H's_wavenumbers_cm⁻¹": [1891, 855, 771], "highest_filled_Kohn–Sham_level_with_over_8%_on_H,_where_near_or_over_the_valence_edge_eV": {"HSE06": -1.58, "DD-PBE0": -2.36, "HISS": -2.49, "HSE06, relaxed": -1.65}, "formation_energy_eV": {"r²SCAN": 2.47, "HSE06": 2.37, "DD-PBE0": 2.03, "HISS": 2.04, "HSE06, relaxed": 2.33}, "of_which_the_images'_correction_in_r²SCAN_eV": 0.09, "to_add_for_a_free_energy_eV": {"for its H, against 0.05 bar of H₂": {"100 °C": 0.33}}}, {"charge": "−1", "searched_as": "a hydroxyl beside two trapped electrons", "starting_structures": "117, of which 82 gave electrons to the conduction band, 13 went to another place or bonding and 6 trapped their charge elsewhere in the film", "hydrogen_is": "a hydroxyl", "hydrogen": [{"nearest_O_Å": 1.049, "next_O_Å": 1.42, "between_those_O_Å": 2.46, "nearest_O's_metals": "Sn at 1.98 Å (7 O), Sn at 2.15 Å (6 O)", "Bader_charge_e": 0.65}], "trapped_electrons": {"of_the_highest_filled_level": "Sn with 3 O has 30% (and gains 0.90 e)"}, "from_the_chosen_site_Å": 2.81, "film's_change": {"furthest_move": "Sn by 1.52 Å", "move_over_0.5_Å": "1 Sn and 1 O", "bonds_broken": "2 Sn–O", "bonds_made": "2 Sn–O"}, "atoms_within_3.5_Å_xyz": "H 0.00 0.00 0.00; O 0.98 -0.38 -0.07; O -1.23 0.65 0.29; Sn 1.13 -1.74 1.37; O 0.92 2.24 -0.73; Sn 2.16 1.28 0.61; Sn -0.82 2.64 0.36; O 0.57 2.06 1.83; O -0.40 -2.40 -1.61; O -0.06 0.98 -2.87; O -0.45 -1.03 2.84; Sn -2.97 -0.04 0.79; O 2.16 -0.01 2.23; Sn -1.39 -0.88 -2.63; O -0.63 -2.85 1.33; O -3.00 -0.84 -1.13", "H's_wavenumbers_cm⁻¹": [2185, 1353, 1039], "trapped_electrons'_Kohn–Sham_level_eV": {"r²SCAN": -0.04, "HSE06": -0.47, "DD-PBE0": -1.17, "HISS": -0.86, "HSE06, relaxed": -0.82}, "formation_energy_eV": {"r²SCAN": 0.52, "HSE06": 0.34, "DD-PBE0": 0.03, "HISS": 0.23, "HSE06, relaxed": 0.26}, "of_which_the_images'_correction_in_r²SCAN_eV": 0.1, "to_add_for_a_free_energy_eV": {"for its H, against 0.05 bar of H₂": {"100 °C": 0.4}}, "relaxed_at_+1,_in_r²SCAN_at_the_lower_cutoff": {"over_the_form_given_at_+1_eV": 1.57, "film's_furthest_atom_from_its_first_place_Å": 1.48}}], "level_(+1/−1)_from_the_conduction_edge_eV": {"r²SCAN": 1.0, "HSE06": 0.85, "DD-PBE0": 0.53, "HISS": 0.62, "HSE06, relaxed": 0.79}, "that_level_with_each_form_at_−1_eV": {"searched as H⁻ on metal": {"r²SCAN": 1.97, "HSE06": 1.87, "DD-PBE0": 1.53, "HISS": 1.52, "HSE06, relaxed": 1.83}, "searched as a hydroxyl beside two trapped electrons": {"r²SCAN": 1.0, "HSE06": 0.85, "DD-PBE0": 0.53, "HISS": 0.62, "HSE06, relaxed": 0.79}}, "stable_charge_at_the_conduction_edge,_before_any_hop": {"r²SCAN": "+1", "HSE06": "+1", "DD-PBE0": "+1", "HISS": "+1", "HSE06, relaxed": "+1"}, "those_methods_agree_on_it": true, "repeats": [{"method": "Exact exchange with RPA correlation in our DFT code, on r²SCAN's orbitals, with a screening cutoff of 200 eV and at the same k-point and structures. The program warns of so coarse a mesh, but in one InGaZnO₄ cell a 2×2×2 one moved a level and two barriers by under 0.01 eV (about 1% of a barrier). The gap and the edge are G₀W₀'s, on r²SCAN, with a 2×2×2 mesh and a screening cutoff of 100 eV, and the images' correction is r²SCAN's.", "cell's_gap_eV": 2.4, "level_(+1/−1)_with_the_first_form_at_−1,_from_the_conduction_edge_eV": 1.39}], "notes": ["At charge +1, it settled outside the places or the bonding that were searched, and the values are for where it went.", "In the second form at −1, in r²SCAN, the highest filled level lies over the conduction edge or within 0.3 eV of it, so in a larger cell the band may take its electrons."], "note_on_the_runs": "A run of rough relaxations has up to four, with the time of all and the steps of the longest.", "run_times": ["rough r²SCAN relaxations of a search, in our DFT code, 66 runs (156 to 157 atoms): 52 to 3,007 s each on 4 vCPUs (AMD EPYC, AMD EPYC 9755, Intel Xeon).", "relaxations with a learned potential, and not DFT, 2 runs (157 atoms): 5 to 7 s each on one shared H100.", "r²SCAN relaxation and single point, in our DFT code, 5 runs (156 to 157 atoms): 214 to 400 s each on 8 vCPUs (AMD EPYC, AMD EPYC 9755, Intel Xeon).", "single points in HSE06, DD-PBE0, HISS, with the search for lower states, in our DFT code, 4 runs (156 to 157 atoms): 34 to 46 s each on one H100.", "HSE06 relaxation and single point, in our DFT code, 4 runs (156 to 157 atoms): 19 to 24 s each on one H100.", "r²SCAN force constants by finite differences, in our DFT code, 3 runs (157 atoms): 287 to 773 s each on 8 vCPUs (AMD EPYC 9755, Intel Xeon).", "the molecule H₂ in each method, in our DFT code (2 atoms): 61 s on one H200.", "single point with r²SCAN, then GW, in our DFT code (156 atoms): 34 s on one H100.", "single point with r²SCAN, then the RPA, in our DFT code, 2 runs (157 atoms): 79 to 83 s each on one H100.", "single points in r²SCAN, HSE06, DD-PBE0, HISS, with the search for lower states, in our DFT code (156 atoms): 111 s on one H100.", "single points in HSE06, with the search for lower states, in our DFT code (156 atoms): 38 s on one H100."]}